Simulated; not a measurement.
{"formula": "Li3Ce2NpS6", "space_group": "C2/m", "property": "Bader charges", "method": {"name": "r²SCAN, with Bader's analysis of the density", "program": "our DFT code", "known_error": "In our tests on over 100 crystals, our DFT code's and VASP's mean charges of an element differed by 0.01 e in the median, and by about 0.3 e at most, in perchlorates, where our DFT code's match a calculation with all the electrons."}, "notes": ["A Bader charge is not an oxidation state: in a salt it's usually smaller, and in an alloy it also counts how the atoms share the space.", "Our own script averages the atoms' charges, and gives any maximum of the density on a bond between two like atoms of a non-metal or metalloid to those atoms.", "The values leave out spin–orbit coupling.", "The remaining notes are on the crystal's structure and ground state.", "r²SCAN leaves the 4f electron of trivalent Ce at the Fermi level, which can make an insulator a metal. A partly filled 4f shell has several states in r²SCAN, and a calculation can end in one that is up to 0.1 eV per atom above the lowest.", "A partly filled 5f shell has several states in r²SCAN, and a calculation can end in one that is up to 0.1 eV per atom above the lowest, with another gap and another ranking of the magnetic orders.", "The ground state's moments on neptunium are the spins alone, without the orbital moments that spin–orbit coupling brings. The real moments on neptunium, and their order, may be quite different, or they may vanish.", "r²SCAN puts the filled 5f levels of neptunium too high and the empty ones too low, so the real gap may be much wider than r²SCAN's.", "r²SCAN can choose the wrong magnetic order, or give one to a crystal that really has none."], "values": {"mean_charges_e": {"Li": 0.91, "Ce": 1.85, "Np": 1.88, "S": -1.39}, "mean_basin_volumes_Å3": {"Li": 4.1, "Ce": 20.0, "Np": 20.6, "S": 32.4}}, "structure": {"cell": {"a": 7.068, "b": 12.244, "c": 6.619, "beta": 110.8}, "sites": [["Li", "2a", 0, 0, 0], ["Li", "4g", 0, 0.3384, 0], ["Ce", "4h", 0, 0.1671, 0.5], ["Np", "2d", 0, 0.5, 0.5], ["S", "4i", 0.2553, 0, 0.7543], ["S", "8j", 0.2493, 0.3356, 0.755]], "relaxed_in": "r²SCAN", "starting_structure": "a calculated one from the Alexandria database"}, "ground_state": {"method": "r²SCAN", "program": "our DFT code", "energy_above_hull_meV_per_atom": 35, "magnetic_order": "antiferromagnetic"}, "run_times": {"this_property": ["Our DFT code, r²SCAN single point with Bader charges (24 atoms, 90 k-points, spin-polarised): 3.3 min on 16 vCPUs (Intel Xeon)."]}}